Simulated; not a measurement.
{"formula": "Tb2Os3Si5", "space_group": "P4/mnc", "property": "Mössbauer parameters", "of": {"nucleus": "189Os"}, "method": {"name": "r²SCAN", "program": "our DFT code", "known_error": "These runs use's own PAW data, which differ from the ground state's."}, "notes": ["The parameters are for atoms at rest. Velocities are for the γ ray of 36.2 keV. The coupling is eQVzz, for the ground level's tabulated quadrupole moment Q of +860 mb (Stone, IAEA, INDC(NDS)-0833, 2021). A site's number counts its element's sites in the structure's order.", "The isomer shift is against a source of ¹⁸⁹Ir, from the density at the nucleus by a straight line that is fitted to the measured shifts of 5 sites. So few sites, none of them in an alloy, make the known error itself unsure, and three of them are complex ions, which we calculated in salts of our own choice. We haven't compared this nucleus's calculated couplings with measured ones. Any hyperfine field from the 4f moments of Tb is left out.", "Spin–orbit coupling is left out, which can move the gradients at and beside Os. In our tests it moved some heavy elements' by next to nothing, and Bi's in Bi₂Se₃ by over half.", "The remaining notes are on the crystal's structure and ground state.", "Tb is calculated as trivalent, with its 4f electrons held in the core, so their moment and levels are left out. Its PAW file is pslibrary's, regenerated with an added f projector that was set by agreement with VASP.", "The ground state's values with spin–orbit coupling are our DFT code's without it, plus the changes that VASP finds in r²SCAN, since our DFT code can't add it with our PAW files that hold 4f electrons in the core."], "caution": "The crystal's structure or ground state is in some doubt; see the notes after the results.", "values": {"sites": {"Os1": {"isomer_shift_mm_per_s": 0.22, "quadrupole_coupling_mm_per_s": 4.19, "Vzz_1e21_V_per_m2": 5.88, "asymmetry": 0.19, "Vzz_axis": "at right angles to c (towards a neighbouring Si)"}, "Os2": {"isomer_shift_mm_per_s": 0.3, "quadrupole_coupling_mm_per_s": -5.34, "Vzz_1e21_V_per_m2": -7.5, "asymmetry": 0.75, "Vzz_axis": "at right angles to c (towards a neighbouring Si)"}}, "mean_isomer_shift_mm_per_s": 0.27}, "structure": {"cell": {"a": 10.698, "c": 5.679}, "sites": [["Tb", "8h", 0.0715, 0.2356, 0], ["Os", "4d", 0, 0.5, 0.25], ["Os", "8h", 0.3539, 0.6262, 0], ["Si", "4e", 0, 0, 0.2598], ["Si", "8g", 0.1727, 0.6727, 0.25], ["Si", "8h", 0.1795, 0.4752, 0]], "relaxed_in": "r²SCAN", "starting_structure": "a calculated one from the Materials Project"}, "ground_state": {"method": "r²SCAN", "program": "our DFT code", "energy_above_hull_meV_per_atom": 0, "magnetic_order_without_4f_moments": "none"}, "notes_on_the_results": {"notes": ["By Löwdin's projections in our DFT code, Os1's d orbitals hold 7.24 electrons, and dxy + dx²−y² − (dxz + dyz)/2 − dz² is +0.05, with z along the axis of Vzz; Os2's d orbitals hold 7.25 electrons, and dxy + dx²−y² − (dxz + dyz)/2 − dz² is +0.03, with z along the axis of Vzz. These counts move charge from anions to cations, so they compare only between sites with like neighbours, and to about 0.03 electron. A positive imbalance makes Vzz more positive, but uneven p orbitals, which aren't counted, often outweigh it.", "The remaining notes are on the crystal's structure and ground state.", "Learned potentials relaxed some other structures of this formula and put them higher, and DFT didn't calculate them, so one may still be lower."]}, "run_times": {"this_property": ["Our DFT code, r²SCAN single point with electric field gradients (40 atoms, 160 k-points): 1.7 min on 4 vCPUs (Intel Xeon).", "Our DFT code, r²SCAN single point with electric field gradients on a coarser k-mesh as a check (40 atoms, 80 k-points): 42 s on 4 vCPUs (Intel Xeon).", "Our DFT code, r²SCAN single point (40 atoms, 160 k-points): 36 s on 16 vCPUs (AMD EPYC).", "Together these used 19 vCPU-minutes."]}}